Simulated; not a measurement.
{"formula": "Ba2La4Sb3O2", "space_group": "I4/mmm", "property": "plasma frequency and Fermi velocity", "method": {"name": "r²SCAN+rVV10", "program": "The DFT code and BoltzTraP2 26.3.1", "known_error": "In our tests on 28 metals, its plasma frequencies missed the measured ones by 13% in the median and were mostly too high, most of all in the magnets Fe and FeSn, at 1.7 and 2.6 times the measured."}, "notes": ["BoltzTraP2 interpolated the bands from 198 irreducible k-points. The sums over the Fermi surface are at 300 K, without spin–orbit coupling. The plasma frequency is Drude's, unscreened. All electrons are taken to have one mean free path λ, which isn't calculated. Correlations that make electrons heavier are left out."], "values": {"plasma_frequency_eV": 2.38, "rms_fermi_velocity_1e5_m_per_s": 4.44, "resistivity_times_mean_free_path_1e-16_ohm_m2": 43.2, "lowest_plasma_frequency_eV": 0.29, "highest_plasma_frequency_eV": 2.91, "resistivity_times_mean_free_path_along_best_axis_1e-16_ohm_m2": 29.0, "resistivity_times_mean_free_path_along_worst_axis_1e-16_ohm_m2": null}, "structure": {"cell": {"a": 4.951, "c": 27.175}, "sites": [["Ba", "4e", 0, 0, 0.3038], ["La", "8g", 0, 0.5, 0.0792], ["Sb", "2a", 0, 0, 0], ["Sb", "4e", 0, 0, 0.1681], ["O", "4e", 0, 0, 0.405]], "relaxed_in": "r²SCAN+rVV10", "starting_structure": "a calculated one from the Alexandria database"}, "ground_state": {"method": "r²SCAN+rVV10", "program": "dft", "energy_above_hull_meV_per_atom": 30, "magnetic_order": "none"}, "notes_on_the_results": {"notes": ["The plasma frequency is 2.91 eV in the ab plane and 0.29 along c, with a root mean square of 2.38. On their own k-mesh, these sums have 0.33 states per eV and atom at the Fermi level.", "The resistivity times λ is 29.0 × 10⁻¹⁶ Ω m² in the ab plane and 2500 along c, with a harmonic mean of 43.2. A product of over 999 isn't given as a value, since it is only rough, and the k-mesh's noise can make it far too low."]}, "run_times": {"this_property": ["r²SCAN+rVV10 single point with band energies, 5 runs (11 atoms, 128 k-points): from 9 s (bands at 35 k-points) to 42 s (bands at 320 k-points) on 16 vCPUs (AMD EPYC), summing to 1.8 min.", "BoltzTraP2, band interpolation and Boltzmann transport, 3 runs (11 atoms, 5 bands): from 2 s (35 irreducible k-points) to 3 s (198 irreducible k-points) on 4 vCPUs (AMD EPYC), summing to 7 s.", "Together these used 29 vCPU-minutes."]}}